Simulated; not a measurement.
{"formula": "C8H13Cl2N5O4Zn", "space_group": "P-1", "property": "electric field gradients and quadrupole couplings", "method": {"name": "r²SCAN+rVV10", "program": "dft", "known_error": "In our tests on 74 crystals, 83 quadrupole couplings of various elements lay typically 10% from the measured ones, and within 25% four times in five, though small ones can be far off."}, "notes": ["The gradients are for atoms at rest. Vzz is the tensor's principal value of largest size. A coupling is the size of eQVzz/h, for the isotope's tabulated quadrupole moment Q (Stone, IAEA, INDC(NDS)-0833, 2021). A site's number counts its element's sites in the structure's order.", "Our tests had no ²H, and no ¹⁴N in a molecule. Where water or a CH₃, NH₃ or NH₄ group turns, a measured coupling is an average, and can be far smaller.", "The remaining notes are on the crystal's structure and ground state.", "In a crystal of molecules, the gap in r²SCAN+rVV10 was typically 35 to 45% narrower than by G₀W₀ in our tests."], "caution": "Some of these results are doubtful; see the notes after them.", "values": {"sites": {"Zn": {"Vzz_1e21_V_per_m2": 2.72, "asymmetry": 0.07, "isotope": "67Zn", "quadrupole_coupling_size_MHz": 8.03, "highest_NQR_line_MHz": 2.41}, "C1": {"Vzz_1e21_V_per_m2": -2.19, "asymmetry": 0.44}, "C2": {"Vzz_1e21_V_per_m2": -2.7, "asymmetry": 0.34}, "C3": {"Vzz_1e21_V_per_m2": 1.64, "asymmetry": 0.25}, "C4": {"Vzz_1e21_V_per_m2": -2.04, "asymmetry": 0.85}, "C5": {"Vzz_1e21_V_per_m2": -4.21, "asymmetry": 0.78}, "C6": {"Vzz_1e21_V_per_m2": -2.66, "asymmetry": 0.98}, "C7": {"Vzz_1e21_V_per_m2": 4.05, "asymmetry": 0.17}, "C8": {"Vzz_1e21_V_per_m2": 4.14, "asymmetry": 0.1}, "O1": {"Vzz_1e21_V_per_m2": -13.2, "asymmetry": 0.69, "isotope": "17O", "quadrupole_coupling_size_MHz": 8.16, "highest_NQR_line_MHz": 2.27}, "O2": {"Vzz_1e21_V_per_m2": -12.8, "asymmetry": 0.81, "isotope": "17O", "quadrupole_coupling_size_MHz": 7.95, "highest_NQR_line_MHz": 2.17}, "O3": {"Vzz_1e21_V_per_m2": -18.0, "asymmetry": 0.97, "isotope": "17O", "quadrupole_coupling_size_MHz": 11.1, "highest_NQR_line_MHz": 2.96}, "O4": {"Vzz_1e21_V_per_m2": -17.4, "asymmetry": 0.8, "isotope": "17O", "quadrupole_coupling_size_MHz": 10.8, "highest_NQR_line_MHz": 2.94}, "N1": {"Vzz_1e21_V_per_m2": 6.16, "asymmetry": 0.87, "isotope": "14N", "quadrupole_coupling_size_MHz": 3.04, "highest_NQR_line_MHz": 2.95}, "N2": {"Vzz_1e21_V_per_m2": -4.54, "asymmetry": 0.81, "isotope": "14N", "quadrupole_coupling_size_MHz": 2.24, "highest_NQR_line_MHz": 2.14}, "N3": {"Vzz_1e21_V_per_m2": -5.69, "asymmetry": 0.14, "isotope": "14N", "quadrupole_coupling_size_MHz": 2.81, "highest_NQR_line_MHz": 2.21}, "N4": {"Vzz_1e21_V_per_m2": -7.35, "asymmetry": 0.42, "isotope": "14N", "quadrupole_coupling_size_MHz": 3.63, "highest_NQR_line_MHz": 3.11}, "N5": {"Vzz_1e21_V_per_m2": -6.69, "asymmetry": 0.36, "isotope": "14N", "quadrupole_coupling_size_MHz": 3.31, "highest_NQR_line_MHz": 2.78}, "H1": {"Vzz_1e21_V_per_m2": 2.98, "asymmetry": 0.21, "isotope": "2H", "quadrupole_coupling_size_MHz": 0.206, "highest_NQR_line_MHz": 0.165}, "H2": {"Vzz_1e21_V_per_m2": 2.74, "asymmetry": 0.1, "isotope": "2H", "quadrupole_coupling_size_MHz": 0.19, "highest_NQR_line_MHz": 0.147}, "H3": {"Vzz_1e21_V_per_m2": 2.54, "asymmetry": 0.07, "isotope": "2H", "quadrupole_coupling_size_MHz": 0.176, "highest_NQR_line_MHz": 0.135}, "H4": {"Vzz_1e21_V_per_m2": 2.68, "asymmetry": 0.06, "isotope": "2H", "quadrupole_coupling_size_MHz": 0.185, "highest_NQR_line_MHz": 0.142}, "H5": {"Vzz_1e21_V_per_m2": 2.53, "asymmetry": 0.07, "isotope": "2H", "quadrupole_coupling_size_MHz": 0.175, "highest_NQR_line_MHz": 0.135}, "H6": {"Vzz_1e21_V_per_m2": 2.69, "asymmetry": 0.1, "isotope": "2H", "quadrupole_coupling_size_MHz": 0.186, "highest_NQR_line_MHz": 0.144}, "H7": {"Vzz_1e21_V_per_m2": 3.59, "asymmetry": 0.12, "isotope": "2H", "quadrupole_coupling_size_MHz": 0.248, "highest_NQR_line_MHz": 0.193}, "H8": {"Vzz_1e21_V_per_m2": 3.12, "asymmetry": 0.14, "isotope": "2H", "quadrupole_coupling_size_MHz": 0.216, "highest_NQR_line_MHz": 0.17}, "H9": {"Vzz_1e21_V_per_m2": 3.52, "asymmetry": 0.17, "isotope": "2H", "quadrupole_coupling_size_MHz": 0.243, "highest_NQR_line_MHz": 0.193}, "H10": {"Vzz_1e21_V_per_m2": 2.99, "asymmetry": 0.19, "isotope": "2H", "quadrupole_coupling_size_MHz": 0.206, "highest_NQR_line_MHz": 0.165}, "H11": {"Vzz_1e21_V_per_m2": 2.58, "asymmetry": 0.07, "isotope": "2H", "quadrupole_coupling_size_MHz": 0.179, "highest_NQR_line_MHz": 0.137}, "H12": {"Vzz_1e21_V_per_m2": 3.66, "asymmetry": 0.17, "isotope": "2H", "quadrupole_coupling_size_MHz": 0.253, "highest_NQR_line_MHz": 0.2}, "H13": {"Vzz_1e21_V_per_m2": 2.63, "asymmetry": 0.08, "isotope": "2H", "quadrupole_coupling_size_MHz": 0.181, "highest_NQR_line_MHz": 0.14}, "Cl1": {"Vzz_1e21_V_per_m2": 11.2, "asymmetry": 0.08, "Vzz_axis": "towards a neighbouring Zn", "isotope": "35Cl", "quadrupole_coupling_size_MHz": 22.0, "highest_NQR_line_MHz": 11.0}, "Cl2": {"Vzz_1e21_V_per_m2": 9.77, "asymmetry": 0.23, "Vzz_axis": "towards a neighbouring Zn", "isotope": "35Cl", "quadrupole_coupling_size_MHz": 19.3, "highest_NQR_line_MHz": 9.74}}}, "structure": {"cell": {"a": 7.65, "b": 8.447, "c": 10.747, "alpha": 99.43, "beta": 106.05, "gamma": 92.9}, "sites": [["Zn", "2i", 0.1613, 0.2021, 0.2148], ["C", "2i", 0.0018, 0.7948, 0.3495], ["C", "2i", 0.0956, 0.0806, 0.8181], ["C", "2i", 0.1021, 0.9439, 0.3718], ["C", "2i", 0.1628, 0.7289, 0.5373], ["C", "2i", 0.2328, 0.3665, 0.8543], ["C", "2i", 0.2476, 0.9915, 0.4884], ["C", "2i", 0.3293, 0.6277, 0.2175], ["C", "2i", 0.4775, 0.6875, 0.1645], ["O", "2i", 0.2296, 0.3594, 0.3843], ["O", "2i", 0.35, 0.12, 0.5235], ["O", "2i", 0.3776, 0.4139, 0.81], ["O", "2i", 0.3934, 0.6279, 0.3555], ["N", "2i", 0.0232, 0.6859, 0.4279], ["N", "2i", 0.0385, 0.0193, 0.2657], ["N", "2i", 0.1237, 0.2184, 0.7727], ["N", "2i", 0.2056, 0.6299, 0.6226], ["N", "2i", 0.2684, 0.8748, 0.5669], ["H", "2i", 0.129, 0.5214, 0.6045], ["H", "2i", 0.175, 0.0599, 0.9131], ["H", "2i", 0.1433, 0.4631, 0.8508], ["H", "2i", 0.2167, 0.703, 0.1952], ["H", "2i", 0.2783, 0.3417, 0.9545], ["H", "2i", 0.2765, 0.5037, 0.169], ["H", "2i", 0.2842, 0.3005, 0.454], ["H", "2i", 0.3063, 0.4605, 0.3932], ["H", "2i", 0.3138, 0.6586, 0.7043], ["H", "2i", 0.3761, 0.896, 0.6513], ["H", "2i", 0.4233, 0.6846, 0.0583], ["H", "2i", 0.4693, 0.7287, 0.3977], ["H", "2i", 0.4715, 0.1875, 0.7875], ["Cl", "2i", 0.0464, 0.7248, 0.9462], ["Cl", "2i", 0.4187, 0.1389, 0.1634]], "relaxed_in": "r²SCAN+rVV10", "starting_structure": "a measured one from the Crystallography Open Database"}, "ground_state": {"method": "r²SCAN+rVV10", "program": "dft", "energy_above_hull_meV_per_atom": 167, "magnetic_order": "none"}, "notes_on_the_results": {"notes": ["By Löwdin's projections, Cl1's p orbital along the axis of Vzz holds 1.80 electrons, and the two across it 1.95 each on average; Cl2's p orbital along the axis of Vzz holds 1.81 electrons, and the two across it 1.94 each on average. These counts move charge from anions to cations, so they compare only between sites with like neighbours, and to about 0.03 electron. In our tests an imbalance of under 0.2 electron followed the gradient poorly.", "Where the asymmetry is near 1, Vzz's sign and axis say little.", "The remaining notes are on the crystal's structure and ground state.", "Its volume ends 5% smaller than in the measured structure from which it began. The calculation leaves out thermal and zero-point expansion."]}, "run_times": {"this_property": ["r²SCAN+rVV10 single point with electric field gradients (66 atoms, 72 k-points): 38 s on 16 vCPUs (Intel Xeon).", "r²SCAN+rVV10 single point (66 atoms, 72 k-points): 94 s on 16 vCPUs (Intel Xeon).", "Together these used 35 vCPU-minutes."]}}